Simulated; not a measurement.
{"formula": "Bi2O3", "space_group": "P2_1/c", "property": "relaxed structure and ground state", "method": {"name": "HSEsol", "program": "dft", "in_general": "The crystal is relaxed with density functional theory in a plane-wave PAW code, using HSEsol, a hybrid of PBEsol with a quarter of exact exchange at short range, with spin. DFT starts from a learned potential's guess (PET-MAD or PET-OMat) where that lies near the starting structure, and from the starting structure too where the guess goes far. A few collinear magnetic orders are tried wherever a moment survives, and the relaxation keeps the starting symmetry unless such an order lowers it. All this is at 0 K, for perfectly ordered crystals, without zero-point energy, spin–orbit coupling, a Hubbard U or long-range dispersion forces. Here r²SCAN relaxes each crystal first and searches its magnetic orders. HSEsol then relaxes it again on a coarser k-mesh, and its energy is corrected to the usual mesh by the change that r²SCAN shows between the two. In HSE06, where we tested it, that leaves an error of about 2 meV per atom in an insulator, and up to 20 in a metal. Where both functionals give a crystal no moments and a gap of over 0.15 eV, and r²SCAN shows that the coarser mesh displaces its structure, that is corrected in the same way.", "caveats": ["Spin–orbit coupling, which is left out, may narrow this gap. In our tests on 266 insulators with bismuth, pooled over methods from PBE and r²SCAN to hybrids and G₀W₀, it took 0.45 eV off the gap in the median, and up to 1.7.", "HSEsol keeps HSE06's screening length, which HSE06's authors chose partly by its agreement with 13 solids' measured band gaps, and this crystal may have been among them."]}, "structure": {"cell": {"a": 5.796, "b": 8.15, "c": 7.434, "beta": 112.9}, "sites": [["Bi", "4e", 0.0229, 0.182, 0.3619], ["Bi", "4e", 0.4577, 0.5418, 0.7229], ["O", "4e", 0.2324, 0.5277, 0.9918], ["O", "4e", 0.265, 0.5472, 0.3727], ["O", "4e", 0.2769, 0.1954, 0.2089]], "relaxed_in": "HSEsol", "starting_structure": "a measured one from the Crystallography Open Database", "before_relaxation": {"space_group": "P2_1/c", "cell": {"a": 5.844, "b": 8.157, "c": 7.503, "beta": 112.97}, "sites": [["Bi", "4e", 0.0227, 0.1837, 0.3615], ["Bi", "4e", 0.4599, 0.5426, 0.7238], ["O", "4e", 0.232, 0.5283, 0.9894], ["O", "4e", 0.2649, 0.5477, 0.3728], ["O", "4e", 0.2771, 0.1957, 0.2074]]}}, "values": {"volume_Å3_per_atom": 16.17, "density_g_per_cm3": 9.57, "formation_energy_eV_per_atom": -1.165, "band_gap_eV": 3.35, "least_direct_gap_eV": 3.55, "magnetic_order": "none"}, "measured": ["Measured at an unlisted temperature: a = 5.844 Å, b = 8.157 Å, c = 7.503 Å and β = 112.97° (Ivanov et al., Powder Diffraction 16, 227, 2001; COD 1526458). The relaxed volume is 1.8% smaller. In the measured cell, the relaxed fractional coordinates put every atom within 0.02 Å of its measured place."], "notes_on_the_results": {"notes": ["Relaxed Bi₂O₃: space group P2_1/c, 20 atoms in the primitive cell, 16.17 Å³ per atom, 9.57 g/cm³", "Neighbours: Bi1 has 5 O (3 at 2.10 to 2.19 and 2 at 2.49 to 2.62 Å). Bi2 has 6 O at 2.12 to 2.78 Å. O1 has 4 Bi at 2.10 to 2.78 Å. O2 has 3 Bi (1 at 2.12, 1 at 2.18 and 1 at 2.40 Å). O3 has 4 Bi (2 at 2.18 to 2.19 and 2 at 2.57 to 2.62 Å, the nearest two 110° apart). The shortest Bi–Bi distance is 3.44 Å.", "Formation energy: −1.165 eV per atom, from rhombohedral Bi (space group R-3m) and O₂ molecules.", "Magnetism: no moments.", "r²SCAN had relaxed the crystal to 16.70 Å³ per atom.", "Band gap (HSEsol): 3.35 eV, indirect, from a point near k = (0.14, 0, −0.52) to a point near k = (0, 0.11, 0). The least direct gap is 3.55 eV, at a point near k = (0.26, 0, 0.29). Spin–orbit coupling, which is left out, may narrow this gap. In our tests on 266 insulators with bismuth, pooled over methods from PBE and r²SCAN to hybrids and G₀W₀, it took 0.45 eV off the gap in the median, and up to 1.7. On this structure r²SCAN's gap is 2.83 eV, and its least direct gap is 3.02 eV. Here k is in the reciprocal axes of the conventional cell."]}, "run_times": {"this_calculation": ["r²SCAN single point, 2 runs (20 atoms): 6 s (20 k-points) and 64 s (36 k-points, spin-polarised) on 4 vCPUs.", "r²SCAN single point, 2 runs (20 atoms, 120 k-points): 8 to 9 s each on 16 vCPUs.", "r²SCAN relaxation (20 atoms, 36 k-points, 8 steps): 26 s on 16 vCPUs (Intel Xeon).", "HSEsol relaxation (20 atoms, 20 k-points, 8 steps): 6.0 min on 16 vCPUs (AMD EPYC).", "r²SCAN single point with band energies, 2 runs (20 atoms, 36 k-points): 9 s (bands at 36 k-points) and 22 s (bands at 89 k-points) on 16 vCPUs.", "r²SCAN single point with band energies, 2 runs (20 atoms, 36 k-points): 10 s (bands at 10 k-points) and 12 s (bands at 19 k-points) on 4 vCPUs (AMD EPYC).", "HSEsol single point with band energies (20 atoms, 36 k-points, bands at 5 k-points): 2.1 min on 16 vCPUs (AMD EPYC).", "Together these used 2.6 vCPU-hours."]}}